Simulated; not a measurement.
{"formula": "C18H38FeN14Ni", "space_group": "P-1", "property": "electric field gradients and quadrupole couplings", "method": {"name": "r²SCAN+rVV10", "program": "our DFT code", "known_error": "In our tests on 74 crystals, none a known magnet or with a U, 83 quadrupole couplings lay typically 10% from the measured ones, but small ones can be far off, and in four salts with nearly degenerate d orbitals Fe's Mössbauer splittings were mostly 1.6 to 3 times too large."}, "notes": ["The gradients are for atoms at rest. Vzz is the tensor's principal value of largest size. A coupling is the size of eQVzz/h, for the isotope's tabulated quadrupole moment Q (Stone, IAEA, INDC(NDS)-0833, 2021). A site's number counts its element's sites in the structure's order.", "The gradient at Ni is less sure than the known error says. In our repeats of gradients over 0.3 × 10²¹ V/m² that passed our other checks, our DFT code's and VASP's sizes differed by over a quarter at 17 of 48 sites of Ni and 12 of 44 of Ir, against 4% of all others.", "The gradients are those of the magnetic state, whose order, uneven filling of the orbitals or slight distortion can give a site a gradient or an asymmetry that the structure's symmetry forbids. Where it makes a site's atoms differ, the largest is given. An NQR line leaves out the hyperfine field of that order, which would split it.", "Our tests had no ²H, and no ¹⁴N in a molecule. Where water or a CH₃, NH₃ or NH₄ group turns, a measured coupling is an average, and can be far smaller.", "The remaining notes are on the crystal's structure and ground state.", "Without a U, the gap in r²SCAN+rVV10 of a compound with moments on an open d shell can be several times too narrow.", "r²SCAN+rVV10 can choose the wrong magnetic order, or give one to a crystal that really has none."], "caution": "Some of these results are doubtful; see the notes after them.", "values": {"sites": {"Ni": {"Vzz_1e21_V_per_m2": 2.9, "asymmetry": 0.85, "isotope": "61Ni", "quadrupole_coupling_size_MHz": 11.4, "highest_NQR_line_MHz": 6.33}, "Fe": {"Vzz_1e21_V_per_m2": 0.42, "asymmetry": 0.98}, "C1": {"Vzz_1e21_V_per_m2": -6.51, "asymmetry": 0.05}, "C2": {"Vzz_1e21_V_per_m2": -6.49, "asymmetry": 0.01}, "C3": {"Vzz_1e21_V_per_m2": -6.51, "asymmetry": 0.07}, "C4": {"Vzz_1e21_V_per_m2": 2.46, "asymmetry": 0.4}, "C5": {"Vzz_1e21_V_per_m2": 2.51, "asymmetry": 0.63}, "C6": {"Vzz_1e21_V_per_m2": 2.86, "asymmetry": 0.29}, "C7": {"Vzz_1e21_V_per_m2": 2.38, "asymmetry": 0.27}, "C8": {"Vzz_1e21_V_per_m2": 2.75, "asymmetry": 0.19}, "C9": {"Vzz_1e21_V_per_m2": 3.6, "asymmetry": 0.19}, "N1": {"Vzz_1e21_V_per_m2": -6.58, "asymmetry": 0.42, "Vzz_axis": "at 64° to the line to its nearest atom, an H", "isotope": "14N", "quadrupole_coupling_size_MHz": 3.25, "highest_NQR_line_MHz": 2.78}, "N2": {"Vzz_1e21_V_per_m2": -6.47, "asymmetry": 0.58, "Vzz_axis": "at 64° to the line to its nearest atom, an H", "isotope": "14N", "quadrupole_coupling_size_MHz": 3.2, "highest_NQR_line_MHz": 2.87}, "N3": {"Vzz_1e21_V_per_m2": -6.26, "asymmetry": 0.07, "Vzz_axis": "towards a neighbouring C", "isotope": "14N", "quadrupole_coupling_size_MHz": 3.09, "highest_NQR_line_MHz": 2.37}, "N4": {"Vzz_1e21_V_per_m2": -8.97, "asymmetry": 0.05, "Vzz_axis": "at 73° to its shortest bond (to C)", "isotope": "14N", "quadrupole_coupling_size_MHz": 4.43, "highest_NQR_line_MHz": 3.38}, "N5": {"Vzz_1e21_V_per_m2": -5.71, "asymmetry": 0.02, "Vzz_axis": "towards a neighbouring C", "isotope": "14N", "quadrupole_coupling_size_MHz": 2.82, "highest_NQR_line_MHz": 2.13}, "N6": {"Vzz_1e21_V_per_m2": -6.02, "asymmetry": 0.02, "Vzz_axis": "towards a neighbouring C", "isotope": "14N", "quadrupole_coupling_size_MHz": 2.97, "highest_NQR_line_MHz": 2.24}, "N7": {"Vzz_1e21_V_per_m2": 2.7, "asymmetry": 0.54, "Vzz_axis": "towards a neighbouring C", "isotope": "14N", "quadrupole_coupling_size_MHz": 1.33, "highest_NQR_line_MHz": 1.18}, "H1": {"Vzz_1e21_V_per_m2": 3.16, "asymmetry": 0.1, "isotope": "2H", "quadrupole_coupling_size_MHz": 0.218, "highest_NQR_line_MHz": 0.169}, "H2": {"Vzz_1e21_V_per_m2": 3.24, "asymmetry": 0.1, "isotope": "2H", "quadrupole_coupling_size_MHz": 0.224, "highest_NQR_line_MHz": 0.174}, "H3": {"Vzz_1e21_V_per_m2": 2.65, "asymmetry": 0.07, "isotope": "2H", "quadrupole_coupling_size_MHz": 0.183, "highest_NQR_line_MHz": 0.14}, "H4": {"Vzz_1e21_V_per_m2": 2.64, "asymmetry": 0.05, "isotope": "2H", "quadrupole_coupling_size_MHz": 0.183, "highest_NQR_line_MHz": 0.139}, "H5": {"Vzz_1e21_V_per_m2": 3.22, "asymmetry": 0.11, "isotope": "2H", "quadrupole_coupling_size_MHz": 0.222, "highest_NQR_line_MHz": 0.173}, "H6": {"Vzz_1e21_V_per_m2": 2.98, "asymmetry": 0.1, "isotope": "2H", "quadrupole_coupling_size_MHz": 0.206, "highest_NQR_line_MHz": 0.159}, "H7": {"Vzz_1e21_V_per_m2": 2.62, "asymmetry": 0.06, "isotope": "2H", "quadrupole_coupling_size_MHz": 0.181, "highest_NQR_line_MHz": 0.139}, "H8": {"Vzz_1e21_V_per_m2": 2.64, "asymmetry": 0.08, "isotope": "2H", "quadrupole_coupling_size_MHz": 0.182, "highest_NQR_line_MHz": 0.14}, "H9": {"Vzz_1e21_V_per_m2": 2.73, "asymmetry": 0.05, "isotope": "2H", "quadrupole_coupling_size_MHz": 0.189, "highest_NQR_line_MHz": 0.144}, "H10": {"Vzz_1e21_V_per_m2": 2.9, "asymmetry": 0.02, "isotope": "2H", "quadrupole_coupling_size_MHz": 0.2, "highest_NQR_line_MHz": 0.152}, "H11": {"Vzz_1e21_V_per_m2": 2.14, "asymmetry": 0.05, "isotope": "2H", "quadrupole_coupling_size_MHz": 0.148, "highest_NQR_line_MHz": 0.113}, "H12": {"Vzz_1e21_V_per_m2": 2.66, "asymmetry": 0.06, "isotope": "2H", "quadrupole_coupling_size_MHz": 0.184, "highest_NQR_line_MHz": 0.141}, "H13": {"Vzz_1e21_V_per_m2": 2.61, "asymmetry": 0.06, "isotope": "2H", "quadrupole_coupling_size_MHz": 0.18, "highest_NQR_line_MHz": 0.138}, "H14": {"Vzz_1e21_V_per_m2": 2.76, "asymmetry": 0.05, "isotope": "2H", "quadrupole_coupling_size_MHz": 0.191, "highest_NQR_line_MHz": 0.145}, "H15": {"Vzz_1e21_V_per_m2": 2.65, "asymmetry": 0.05, "isotope": "2H", "quadrupole_coupling_size_MHz": 0.183, "highest_NQR_line_MHz": 0.14}, "H16": {"Vzz_1e21_V_per_m2": 2.62, "asymmetry": 0.09, "isotope": "2H", "quadrupole_coupling_size_MHz": 0.181, "highest_NQR_line_MHz": 0.139}, "H17": {"Vzz_1e21_V_per_m2": 2.69, "asymmetry": 0.08, "isotope": "2H", "quadrupole_coupling_size_MHz": 0.186, "highest_NQR_line_MHz": 0.143}, "H18": {"Vzz_1e21_V_per_m2": 2.22, "asymmetry": 0.04, "isotope": "2H", "quadrupole_coupling_size_MHz": 0.153, "highest_NQR_line_MHz": 0.116}, "H19": {"Vzz_1e21_V_per_m2": 2.59, "asymmetry": 0.06, "isotope": "2H", "quadrupole_coupling_size_MHz": 0.179, "highest_NQR_line_MHz": 0.137}}}, "structure": {"cell": {"a": 8.593, "b": 8.748, "c": 9.27, "alpha": 91.85, "beta": 100.11, "gamma": 119.96}, "sites": [["Ni", "1a", 0, 0, 0], ["Fe", "1g", 0, 0.5, 0.5], ["C", "2i", 0.1289, 0.4341, 0.6446], ["C", "2i", 0.1567, 0.7402, 0.5824], ["C", "2i", 0.1553, 0.5198, 0.3731], ["C", "2i", 0.159, 0.7733, 0.0361], ["C", "2i", 0.225, 0.1267, 0.3162], ["C", "2i", 0.2576, 0.906, 0.1778], ["C", "2i", 0.3827, 0.1691, 0.957], ["C", "2i", 0.3898, 0.2142, 0.1184], ["C", "2i", 0.4092, 0.2214, 0.4278], ["N", "2i", 0.0281, 0.2566, 0.011], ["N", "2i", 0.1932, 0.0874, 0.867], ["N", "2i", 0.2097, 0.3917, 0.7338], ["N", "2i", 0.2379, 0.0656, 0.1708], ["N", "2i", 0.2535, 0.8898, 0.6355], ["N", "2i", 0.2501, 0.5288, 0.2926], ["N", "2i", 0.3835, 0.2368, 0.5803], ["H", "2i", 0.0919, 0.3382, 0.1102], ["H", "2i", 0.1031, 0.3252, 0.9368], ["H", "2i", 0.1256, 0.0098, 0.3581], ["H", "2i", 0.158, 0.651, 0.0598], ["H", "2i", 0.1736, -0.0082, 0.7879], ["H", "2i", 0.1831, 0.1832, 0.8125], ["H", "2i", 0.1725, 0.2172, 0.3009], ["H", "2i", 0.1948, 0.8381, 0.2669], ["H", "2i", 0.2288, 0.8189, 0.9451], ["H", "2i", 0.3019, 0.289, 0.5932], ["H", "2i", 0.3285, 0.1097, 0.6137], ["H", "2i", 0.3749, 0.3304, 0.1333], ["H", "2i", 0.4032, 0.9456, 0.2074], ["H", "2i", 0.4311, 0.0763, 0.9459], ["H", "2i", 0.4782, 0.2912, 0.9177], ["H", "2i", 0.4821, 0.1489, 0.4277], ["H", "2i", 0.4994, 0.3552, 0.4041], ["H", "2i", 0.5142, 0.3226, 0.6486], ["H", "2i", 0.4753, 0.7509, 0.815]], "relaxed_in": "r²SCAN+rVV10", "starting_structure": "a measured one from the Crystallography Open Database"}, "ground_state": {"method": "r²SCAN+rVV10", "program": "our DFT code", "energy_above_hull_meV_per_atom": 139, "magnetic_order": "ferromagnetic", "kind_of_order_is_decided_in_this_method": false}, "notes_on_the_results": {"notes": ["By Löwdin's projections, N1's p orbital along the axis of Vzz holds 1.68 electrons, and the two across it 1.28 each on average; N2's p orbital along the axis of Vzz holds 1.68 electrons, and the two across it 1.29 each on average; N4's p orbital along the axis of Vzz holds 1.63 electrons, and the two across it 1.15 each on average. These counts move charge from anions to cations, so they compare only between sites with like neighbours, and to about 0.03 electron. In our tests such counts followed large changes of a gradient, but not always those of about 10%.", "Where the asymmetry is near 1, Vzz's sign and axis say little.", "The remaining notes are on the crystal's structure and ground state.", "The magnetic order is undecided, since the lowest states are too close to rank with confidence. The spins lie 8.6 Å or more apart and hardly couple, so they would be paramagnetic at all but the lowest temperatures.", "The gap depends on the order: in r²SCAN+rVV10 and on the same k-points, another state, with opposed spins and no net moment, has a gap that is 0.05 eV wider."]}, "run_times": {"this_property": ["Our DFT code, r²SCAN+rVV10 single point with electric field gradients (72 atoms, 80 k-points, spin-polarised): 1.9 min on 16 vCPUs (AMD EPYC).", "Our DFT code, r²SCAN+rVV10 single point (72 atoms, 80 k-points, spin-polarised): 2.5 min on 16 vCPUs (AMD EPYC).", "Together these used 70 vCPU-minutes."]}}